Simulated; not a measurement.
{"material": "amorphous Ge₄₄Sb₂₁S₂₃Se₁₂", "nominal_atomic_percent": {"Ge": 44.0, "S": 23.0, "Sb": 21.0, "Se": 12.0}, "how_its_cells_were_made": "A learned potential (a NEP) cooled 6 melts of about 100 atoms (starting temperature 1200 K) at 0.7 K/ps, under 0.3 GPa, and another, PET-MAD, annealed them. VASP, in r²SCAN+rVV10 without spin, then relaxed each glass's atoms and volume at 0 K. The melts were cooled under a load, which was chosen to bring six trial glasses near their measured densities. So fast a quench leaves more disorder than a real glass has, and the composition may really crystallise or unmix.", "cell": "Number 5 of 6. One cell's values scatter about the glass's.", "atoms_in_the_cell": {"Ge": 43, "S": 22, "Sb": 20, "Se": 12}, "structure": {"method": "A learned potential's quench, last relaxed in r²SCAN+rVV10 by our DFT code.", "cubic_cell_side_angstrom": 13.705, "positions_angstrom": {"Ge": [[6.37, 12.06, 7.46], [4.28, 5.94, 1.59], [2.76, 8.09, 4.88], [5.4, 7.6, 8.44], [5.91, 12.49, 12.05], [5.74, 13.55, 5.6], [3.41, 3.88, 11.25], [11.84, 13.17, 7.35], [4.89, 9.91, 7.4], [6.94, 10.98, 0.15], [2.46, 6.17, 11.42], [3.09, 6.85, 9.08], [10.98, 7.34, 3.19], [0.54, 1.19, 3.04], [8.79, 0.1, 1.89], [6.93, 7.29, 10.48], [10.34, 0.6, 3.92], [2.97, 0.81, 3.7], [0.91, 1.0, 6.41], [11.95, 9.58, 3.1], [1.74, 8.74, 8.18], [12.27, 2.62, 11.55], [6.33, 5.87, 12.63], [8.96, 11.82, 9.98], [7.45, 0.03, 10.52], [12.78, 12.17, 11.46], [11.26, 5.91, 1.18], [1.36, 0.89, 13.44], [8.41, 3.71, 8.58], [4.63, 13.2, 2.38], [8.75, 11.24, 1.91], [11.14, 2.94, 3.69], [3.62, 11.34, 1.24], [4.9, 2.58, 1.23], [0.14, 7.01, 12.37], [10.82, 8.23, 6.72], [3.02, 2.8, 13.42], [11.41, 11.88, 9.39], [11.46, 6.96, 11.42], [11.65, 9.43, 8.84], [8.77, 6.09, 9.2], [2.49, 12.37, 13.03], [0.52, 8.99, 2.02]], "S": [[6.2, 4.4, 0.99], [8.35, 11.14, 7.91], [5.95, 0.62, 0.93], [13.51, 1.84, 1.02], [10.18, 0.15, 13.7], [11.02, 5.79, 9.56], [5.21, 9.76, 1.01], [13.41, 5.85, 0.56], [13.65, 8.61, 9.51], [4.48, 9.5, 5.12], [0.05, 0.67, 11.51], [5.97, 0.13, 8.81], [13.28, 1.01, 8.23], [6.2, 12.34, 3.76], [3.95, 13.57, 11.77], [1.99, 7.43, 2.92], [10.78, 9.03, 10.92], [10.76, 1.54, 10.05], [3.38, 6.02, 5.63], [8.72, 7.35, 3.25], [5.53, 10.66, 10.72], [0.56, 9.17, 13.14]], "Sb": [[10.47, 10.45, 5.25], [10.76, 3.0, 7.48], [3.09, 12.99, 5.88], [6.74, 2.27, 4.91], [4.19, 3.14, 3.77], [8.02, 9.62, 3.96], [1.34, 10.74, 11.26], [1.69, 5.27, 7.45], [7.72, 9.8, 11.41], [13.69, 12.05, 5.84], [2.96, 2.75, 7.02], [12.57, 12.88, 3.4], [5.94, 6.3, 6.15], [12.06, 6.17, 5.39], [9.56, 0.56, 6.47], [12.08, 12.36, 0.33], [10.72, 9.92, 0.71], [2.21, 2.1, 9.72], [6.04, 3.61, 7.33], [8.62, 2.44, 10.99]], "Se": [[0.74, 8.66, 6.0], [10.0, 4.48, 5.28], [8.6, 7.45, 7.19], [2.3, 4.45, 1.3], [1.77, 11.01, 2.69], [2.85, 10.84, 8.35], [10.52, 3.66, 1.51], [13.49, 3.09, 4.36], [9.81, 6.31, 13.0], [0.28, 3.86, 10.01], [4.14, 7.14, 12.89], [5.75, 4.2, 10.89]]}}, "density": {"method": "The volume that VASP's r²SCAN+rVV10 gave after the learned potential's quench.", "known_error": "It was about 4% under the measured density in 32 chalcogenide glasses and films.", "g_per_cm3": 4.65}, "thermal_conductivity": {"method": "Calculated by the harmonic theory of Allen and Feldman, in r²SCAN+rVV10 without spin, by our plane-wave PAW DFT code. That relaxed the cell's atoms again at its volume, to 0.003 eV/Å, and found its force constants by perturbation theory, at 300 eV and Γ. They were interpolated to 4×4×4 wavevectors. The long-ranged forces of the Born charges are left out in this cell, and the levels there are smeared by 0.05 eV. A mode's diffusivity sums its couplings to the others by the heat flux, and we gave that sum's delta function a Gaussian's standard deviation of 0.49 meV, which is four spacings of the lower half of the modes. The modes have Bose–Einstein statistics, and the structure is frozen at every temperature. Anharmonicity, the long free paths of sound waves, any electrons' heat and a film's interfaces are left out.", "known_error": "It usually reads low, and it failed its check on changes. For about 35 chalcogenide glasses and films at room temperature, it gave a median of about 0.75 of the measured value, and 0.6 to 1.15 for eight in ten. Most bulk selenides read about 0.7, as did Ge₂Sb₂Te₅, the best-measured film, while one laboratory's films and two Te-rich glasses mostly read high. It followed the changes among bulk Ge–Ga–Se glasses, but among like tellurides it did worse than assuming none. Other temperatures are unchecked, and many such glasses soften or crystallise below 600 K.", "at_300_k_w_per_m_k": 0.2, "along_x_y_and_z_at_300_k_w_per_m_k": [0.2, 0.199, 0.201], "by_temperature_w_per_m_k": {"100 K": 0.176, "150 K": 0.19, "200 K": 0.196, "250 K": 0.199, "300 K": 0.2, "400 K": 0.202, "500 K": 0.203, "600 K": 0.203}, "notes_on_the_results": {"cautions": ["Its response to a field was very uneven, or off by over 10% by the program's estimate, so it was run again without the field."]}}, "run_times": ["r²SCAN+rVV10 relaxation, perturbation theory with a field and Allen–Feldman sums in our DFT code (97 atoms): 906 s on 16 vCPUs (AMD EPYC).", "r²SCAN+rVV10 relaxation, perturbation theory and Allen–Feldman sums in our DFT code (97 atoms): 675 s on 16 vCPUs (AMD EPYC)."]}